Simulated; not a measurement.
{"formula": "Sc5Co2Ni", "space_group": "I4/mcm", "property": "relaxed structure and formation energy", "method": {"name": "r²SCAN", "program": "dft", "known_error": "On magnetic metals in our tests, it missed measured formation enthalpies by 0.08 eV per atom and volumes by 2% on average. Its competing phases and elements may have used any of our builds. Put on one zero, their energies agreed within 0.13 meV per atom in nine of ten, but about one magnetic run in fifty ended in another state."}, "notes": ["A learned potential took the relaxation's first steps, and DFT finished it. No distortion of lower symmetry was looked for, except any that an order of spins or orbitals brings, so the crystal may be unstable against one.", "The hull is built from a list of measured and predicted phases of these elements, in the same method. Most of those were relaxed by a learned potential and then loosely by DFT, which in a few left the potential's cell as it was.", "In our tests the cohesive energies of 22 transition metals missed by 0.4 eV per atom on average, and a compound carries its elements' errors in proportion.", "The states at the Fermi level are averaged over about 0.1 eV.", "A label such as Sc1 counts that element's sites, in the structure's order.", "The formation energy is relative to hcp Sc (ferromagnetic in r²SCAN, unlike the real metal; the moments lower that metal by about 40 meV per Sc atom), ferromagnetic fcc Co (lower in r²SCAN than its usual form) and ferromagnetic fcc Ni.", "Our list of phases has no other structure of this formula, so none was compared.", "r²SCAN puts the magnetic metals Cr, Fe and Co too low in energy beside many of their compounds, so one that has been made can seem unstable, most of all where that element is among its competing phases. In our tests, the formation energies of CoSb, Co₂P, Zr₂Co, HfCo₂, FeGe, FeSi and Cr₃Si lay about 0.1 to 0.2 eV per atom above measured ones, but those of Pt's alloys with Cr or Fe (CrPt₃, FePt, FePt₃ and Fe₃Pt) lay about as far below.", "r²SCAN can give a metal moments that are too large, or that the real one lacks, and can choose the wrong order."], "values": {"formation_energy_eV_per_atom": -0.202, "energy_above_hull_meV_per_atom": 75, "cohesive_energy_eV_per_atom": 4.48, "band_gap_eV": 0.0, "states_at_fermi_level_per_eV_per_atom": 0.66, "unenhanced_sommerfeld_coefficient_mJ_per_K2_per_mol_of_atoms": 1.56, "density_g_per_cm3": 4.58, "volume_Å3_per_atom": 18.19, "magnetic_order": "ferrimagnetic", "kind_of_order_is_decided_in_this_method": true, "net_moment_μB_per_formula_unit": 0.31, "dimensions_of_bonding": 3, "is_polar": false, "nearest_neighbours_Å": {"Co–Co": 2.16, "Sc–Co": 2.64, "Sc–Ni": 2.8}, "neighbours": {"Sc1": "4 Co at 2.64 Å, 8 Sc at 3.11 Å and 2 Ni at 3.37 Å", "Sc2": "3 Co (1 at 2.73 and 2 at 2.78 Å), 2 Ni at 2.80 Å and 10 Sc at 3.11 to 3.67 Å", "Co": "1 Co at 2.16 Å and 8 Sc (2 at 2.64, 2 at 2.73 and 4 at 2.78 Å)", "Ni": "10 Sc (8 at 2.80 and 2 at 3.37 Å)"}, "lowest_mixture_of_other_formulas": [{"formula": "Sc4Co3Ni", "space_group": "P4/mmm", "share_of_atoms": 0.667, "formation_energy_eV_per_atom": -0.351, "structure_is_from": "Alexandria"}, {"formula": "Sc3Ni", "space_group": "Pnma", "share_of_atoms": 0.167, "formation_energy_eV_per_atom": -0.257, "structure_is_by_analogy": true}, {"formula": "Sc", "share_of_atoms": 0.167}], "energy_above_that_mixture_meV_per_atom": 75}, "structure": {"cell": {"a": 6.575, "c": 13.462}, "sites": [["Sc", "4c", 0, 0, 0], ["Sc", "16l", 0.1779, 0.6779, 0.1449], ["Co", "8h", 0.3837, 0.8837, 0], ["Ni", "4a", 0, 0, 0.25]], "relaxed_in": "r²SCAN", "before_relaxation": {"source": "a calculated one from the Alexandria database", "space_group": "I4/mcm", "cell": {"a": 6.673, "c": 13.131}, "sites": [["Sc", "4c", 0, 0, 0], ["Sc", "16l", 0.1756, 0.6756, 0.1432], ["Co", "8h", 0.3792, 0.8792, 0], ["Ni", "4a", 0, 0, 0.25]]}}, "notes_on_the_results": {"notes": ["The relaxed crystal is itself among the listed phases, one from Alexandria."]}, "run_times": {"relaxation_and_ground_state": ["The learned potential PET-OMat, first guess at the structure, which DFT may not use (16 atoms): 16 s on 4 vCPUs (AMD EPYC).", "r²SCAN single point, 4 runs (16 atoms): from 14 s (147 k-points, light settings) to 63 s (32 k-points, spin-polarised) on 4 vCPUs, summing to 2.7 min.", "r²SCAN single point, 6 runs (spin-polarised): from 30 s (32 atoms, 72 k-points, light settings) to 94 s (32 atoms, 196 k-points) on 16 vCPUs (AMD EPYC), summing to 5.8 min.", "r²SCAN relaxation (16 atoms, 147 k-points, spin-polarised, 7 steps): 39 s on 16 vCPUs (AMD EPYC).", "r²SCAN single point, 6 runs (spin-polarised, light settings): from 85 s (16 atoms, 147 k-points) to 5.2 min (32 atoms, 72 k-points) on 16 vCPUs (AMD EPYC), summing to 18 min.", "r²SCAN single point with band energies (16 atoms, 392 k-points, bands at 90 k-points, spin-polarised): 52 s on 16 vCPUs (AMD EPYC).", "Together these used 6.9 vCPU-hours."]}}